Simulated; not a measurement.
{"formula": "La2CuScTe5", "space_group": "Cmc2_1", "property": "surface energy and band edges", "of": {"face": "(0 4 1)", "terminations": ["La, with Te at 0.14 Å, Te at 0.54 Å, La (out of LaTe) at 1.44 Å, ScTe (out of LaSc2Te) at 1.58 Å, Te at 2.24 Å and Te at 3.24 Å beneath it as cut", "Te, with LaSc (out of LaSc2Te) at 0.75 Å, Te (out of LaTe) at 1.05 Å and Cu at 2.58 Å beneath it as cut"]}, "method": {"name": "r²SCAN+rVV10 on a slab", "program": "dft"}, "notes": ["The cut isn't flat, but goes round some atoms.", "The cut breaks 9.3 La–Te (3.31 to 3.46 Å), 2.5 Sc–Te (3.02 Å) and 0.8 Cu–Te (2.59 Å) bonds per nm², for the two new faces together.", "The slab's two sides differ, so its energy and stress are their means, and any pair of numbers is in the order of the terminations.", "The slab is bare and stoichiometric. A learned potential (PET-OMat) chose its cut and starting positions, from which r²SCAN+rVV10 relaxed it, with its middle held.", "The values leave out spin–orbit coupling.", "The remaining notes are on the crystal's structure and ground state.", "r²SCAN+rVV10 puts Cu's and Ag's filled d levels too high, so such a compound's gap is typically 0.6 to 1.1 eV too narrow, and can close."], "caution": "Some of these results are doubtful; see the notes after them.", "values": {"mean_surface_energy_J_per_m2": null, "ionisation_energy_eV": null, "electron_affinity_eV": null}, "structure": {"cell": {"a": 4.311, "b": 18.846, "c": 12.849}, "sites": [["La", "4a", 0, 0.1113, 0], ["La", "4a", 0, 0.1251, 0.3807], ["Cu", "4a", 0, 0.4266, 0.2355], ["Sc", "4a", 0, 0.1895, 0.678], ["Te", "4a", 0, 0.0445, 0.6333], ["Te", "4a", 0, 0.288, 0.0255], ["Te", "4a", 0, 0.3064, 0.3366], ["Te", "4a", 0, 0.3497, 0.6874], ["Te", "4a", 0, 0.5, 0.4057]], "relaxed_in": "r²SCAN+rVV10", "starting_structure": "a calculated one from the Alexandria database", "slab": {"atoms": 90, "thickness_A": 22.1, "surface_cell": {"a": 4.31, "b": 27.45, "gamma": 85.5}}}, "ground_state": {"method": "r²SCAN+rVV10", "program": "dft", "energy_above_hull_meV_per_atom": 2, "magnetic_order": "none"}, "notes_on_the_results": {"notes": ["More than 3.5 Å below the face, neighbouring atoms move 0.5 Å against each other as the slab relaxes, so it may no longer be a piece of this crystal. So its figures are unreliable, and none is given as a value.", "The remaining notes are on the crystal's structure and ground state.", "The ground state's band edges weren't searched for again with spin–orbit coupling, so its gap with that may be too wide."], "on_the_method": {"known_error": "None applies, since it gives no value."}}, "run_times": {"this_property": ["The learned potential PET-OMat, first guess at the structure, which DFT may not use (18 atoms): 10 s on 4 vCPUs (AMD EPYC).", "The learned potential PET-OMat, screening and relaxations of candidate slabs, 4 runs (at most 128 atoms): from 49 s (1 face) to 4.3 min (14 faces) on 16 vCPUs, summing to 10 min.", "r²SCAN+rVV10 relaxation in a fixed cell, 6 runs (cell with vacuum): from 59 s (54 atoms, 12 k-points, 4 steps) to 3.6 min (54 atoms, 6 k-points, 9 steps) on 16 vCPUs, summing to 12 min.", "r²SCAN+rVV10 relaxation in a fixed cell (90 atoms, 18 k-points, cell with vacuum, 8 steps): 9.3 min on 32 vCPUs (Intel Xeon).", "r²SCAN+rVV10 single point, 25 runs: from 20 s (18 atoms, 70 k-points) to 13 min (72 atoms, 42 k-points, cell with vacuum) on 16 vCPUs, summing to 98 min.", "r²SCAN+rVV10 single point with band energies, 4 runs: from 9 s (18 atoms, 60 k-points, bands at 1 k-point) to 16 min (90 atoms, 26 k-points, bands at 14 k-points, cell with vacuum) on 16 vCPUs, summing to 25 min.", "HSE06 single point, 2 runs (18 atoms, 60 k-points): 33 to 48 s each on 32 vCPUs (AMD EPYC).", "HSE06 single point, 2 runs (36 atoms, cell with vacuum): 69 s (4 k-points) and 10 min (8 k-points) on 16 vCPUs.", "Together these used 48 vCPU-hours.", "These runs were for 6 cuts of its faces together."]}}